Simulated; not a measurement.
{"formula": "MgIrAl2", "space_group": "Cmcm", "property": "relaxed structure and formation energy", "method": {"name": "r²SCAN", "program": "our DFT code", "known_error": "On alloys and other crystals with few anions or none in our tests, it missed measured formation enthalpies by 0.05 eV per atom and volumes by 1.5% on average. Its competing phases and elements may have used any of our builds. Put on one zero, their energies agreed within 0.13 meV per atom in nine of ten, but about one magnetic run in fifty ended in another state."}, "notes": ["A learned potential took the relaxation's first steps, and DFT finished it. No distortion of lower symmetry was looked for, except any that an order of spins or orbitals brings, so the crystal may be unstable against one.", "The values with spin–orbit coupling rest on a further run, with no atom moved. All the others leave it out. In our tests on six compounds, our DFT code and VASP differed by 0.01 eV per atom on average in the coupling's effect on the formation energy.", "The hull is built from a list of measured and predicted phases of these elements, in the same method. Most of those were relaxed by a learned potential and then loosely by DFT, which in a few left the potential's cell as it was.", "In our tests the cohesive energies of 22 transition metals missed by 0.4 eV per atom on average, and a compound carries its elements' errors in proportion.", "The states at the Fermi level are averaged over about 0.1 eV.", "The formation energy is relative to hcp Mg, fcc Ir and fcc Al.", "Our list of phases has no other structure of this formula, so none was compared."], "structure": {"cell": {"a": 3.958, "b": 9.354, "c": 7.329}, "sites": [["Mg", "4c", 0, 0.0591, 0.25], ["Ir", "4c", 0, 0.7736, 0.25], ["Al", "8f", 0, 0.3485, 0.057]], "relaxed_in": "r²SCAN", "before_relaxation": {"source": "a calculated one from the Alexandria database", "space_group": "Cmcm", "cell": {"a": 3.83, "b": 9.467, "c": 7.607}, "sites": [["Mg", "4c", 0, 0.0569, 0.25], ["Ir", "4c", 0, 0.7722, 0.25], ["Al", "8f", 0, 0.3505, 0.0527]]}}, "values": {"formation_energy_eV_per_atom": -0.628, "energy_above_hull_meV_per_atom": 58, "cohesive_energy_eV_per_atom": 4.63, "band_gap_eV": 0.0, "states_at_fermi_level_per_eV_per_atom": 0.36, "unenhanced_sommerfeld_coefficient_mJ_per_K2_per_mol_of_atoms": 0.86, "density_g_per_cm3": 6.62, "volume_Å3_per_atom": 16.96, "magnetic_order": "none", "formation_energy_with_spin_orbit_eV_per_atom": -0.617, "band_gap_with_spin_orbit_eV": 0.0, "states_at_fermi_level_with_spin_orbit_per_eV_per_atom": 0.36, "dimensions_of_bonding": 3, "is_polar": false, "nearest_neighbours_Å": {"Ir–Al": 2.52, "Mg–Ir": 2.67}, "neighbours": {"Mg": "3 Ir (1 at 2.67 and 2 at 2.82 Å) and 10 Al (2 at 3.05, 4 at 3.12 and 4 at 3.13 Å)", "Ir": "6 Al (2 at 2.52 and 4 at 2.53 Å) and 3 Mg (1 at 2.67 and 2 at 2.82 Å)", "Al": "3 Ir (1 at 2.52 and 2 at 2.53 Å), 4 Al (3 at 2.83 and 1 at 2.95 Å) and 5 Mg (1 at 3.05, 2 at 3.12 and 2 at 3.13 Å)"}, "shortest_distances_of_other_pairs_Å": {"Mg–Mg": 3.83, "Ir–Ir": 3.96}, "lowest_mixture_of_other_formulas": [{"formula": "Mg6Ir7Al16", "space_group": "Fm-3m", "share_of_atoms": 0.806, "formation_energy_eV_per_atom": -0.699, "structure_is_by_analogy": true}, {"formula": "Mg2IrAl", "space_group": "P6_3/mmc", "share_of_atoms": 0.167, "formation_energy_eV_per_atom": -0.562, "structure_is_from": "Alexandria"}, {"formula": "IrAl", "space_group": "Pm-3m", "share_of_atoms": 0.028, "formation_energy_eV_per_atom": -1.037, "structure_is_from": "the Materials Project"}], "energy_above_that_mixture_meV_per_atom": 58}, "notes_on_the_results": {"notes": ["The relaxed crystal is itself among the listed phases, one from Alexandria.", "No lower state came from starting with parallel or opposed spins."]}, "run_times": {"relaxation_and_ground_state": ["The learned potential PET-MAD, first guess at the structure, which DFT may not use (8 atoms): 13 s on 4 vCPUs (AMD EPYC).", "Our DFT code, r²SCAN single point, 7 runs (8 atoms): from 7 s (240 k-points, light settings) to 18 s (240 k-points, spin-polarised, light settings) on 4 vCPUs (AMD EPYC), summing to 87 s.", "Our DFT code, r²SCAN single point, 4 runs (16 atoms, spin-polarised, light settings): from 7 s (120 k-points) to 10 s (150 k-points) on 16 vCPUs (AMD EPYC), summing to 32 s.", "Our DFT code, r²SCAN relaxation, 2 runs (8 atoms): 10 s (288 k-points, 6 steps) and 11 s (800 k-points, 5 steps) on 16 vCPUs (AMD EPYC).", "Our DFT code, r²SCAN single point with band energies (8 atoms, 400 k-points, bands at 286 k-points): 7 s on 16 vCPUs (AMD EPYC).", "Our DFT code, r²SCAN single point with density of states (8 atoms, 144 k-points, 1,152-point k-mesh for the density of states): 14 s on 4 vCPUs (AMD EPYC).", "Our DFT code, r²SCAN+SOC single point with density of states (8 atoms, 144 k-points, 1,152-point k-mesh for the density of states): 20 s on 16 vCPUs (AMD EPYC).", "Together these used 29 vCPU-minutes."]}}